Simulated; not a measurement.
{"material": "amorphous Ta₅₇La₄₃ oxide", "family": "optical oxide films and glasses", "design": {"base": "Ta", "second": "La", "second_percent": 43, "third": null, "third_percent": 0, "fourth": null, "fourth_percent": 0}, "nominal_atomic_percent": {"La": 14.01, "O": 67.43, "Ta": 18.57}, "method": "One cell of this glass, which learned potentials quenched from the melt and DFT then relaxed. One cell's values scatter about the glass's. Springs kept the hot anions from pairing. So fast a quench leaves more disorder than a real glass has, and the composition may really crystallise or unmix. VASP then calculated the cells in r²SCAN+rVV10 at one k-point, without spin. A cell counts as relaxed if no force is over 0.15 eV/Å. A learned potential proposes how the ions follow a strain or a field, and directions in which it slides are pinned. That can leave one cell's modulus a fifth too high. The moduli are Voigt's averages, an upper bound. Neighbours are counted within 1.32 times the cation's usual distance to its three nearest anions, and their means are over the cations. The mean bond length averages each kind of bond's median. The formation energy is from the elements' crystals and molecules, whose runs had their own cutoff and k-meshes, with no correction. The electrons' responses are plain r²SCAN's. The spectrum is of independent electrons on a finer mesh, with the empty bands raised by HSE06's shift. Tauc's line is fitted where α is 30,000 to 200,000 per cm, and no gap is given where it ends well below the cells' lowest transitions. The index is at 633 nm, from ε∞ in a finite field, with that spectrum's dispersion.", "check_against_measurements": {"summary": "Against measurements on dense films and bulk glasses of oxides and oxynitrides, this method's mean error, and its root-mean-square error in a change, were: density 1% low and 5% (45 cases); Young's modulus 18% low and 21% (29 cases); index 1% high and 3% (34 cases); dielectric constant κ 3% low and 37% (76 cases); Tauc gap 13% low and 23% (31 cases, and 1 with no value). Over amorphous materials of all sorts, they were 1% high and 2% for 50 bond lengths, and 1% high and 13% for 53 coordination numbers. No formation energy or thermal conductivity was compared.", "properties": {"density": {"bar": "met", "least_change_taken_as_resolved": "12%"}, "Young's modulus": {"bar": "missed, with an error in a change of 21% (23% among films), against a bar of 11% and 64% for predicting no change", "least_change_taken_as_resolved": "26%"}, "refractive index": {"bar": "missed, with an error in a change of 4.1% among films, against a bar of 3.5% and 19% for predicting no change", "least_change_taken_as_resolved": "7%"}, "dielectric constant κ": {"bar": "missed, with an error in a change of 37% (45% among films), against a bar of 15% and 90% for predicting no change", "least_change_taken_as_resolved": "57%"}, "Tauc gap": {"bar": "missed, with an error in a change of 23%, against a bar of 9% and 39% for predicting no change", "least_change_taken_as_resolved": "26%"}, "mean bond length": {"bar": "missed, with an error in a change of 2.7% among films, against a bar of 2% and 22% for predicting no change", "least_change_taken_as_resolved": "4%"}, "mean coordination number": {"bar": "missed, with an error in a change of 13% (15% among films), against a bar of 10% and 69% for predicting no change", "least_change_taken_as_resolved": "17%"}}}, "known_limit": "In the comparison with measurements, five of nine films with much La or Zr had a calculated κ of 1.6 to 1.8 times the measured one, though two of LaLuO₃ had a third too little. So a rise in κ that comes from adding either may not be real.", "atoms_in_the_cell": {"La": 14, "O": 66, "Ta": 18}, "density_g_per_cm3": 7.28, "youngs_modulus_gpa": 74.684, "mean_coordination": 6.531, "mean_bond_length_angstrom": 2.276, "formation_energy_ev_per_atom": -3.393, "bulk_modulus_gpa": 64.101, "shear_modulus_gpa": 28.597, "failures": [], "structure_from_the_learned_potential": {"cubic_cell_side_angstrom": 11.321, "positions_angstrom": {"La": [[10.934, 0.088, 1.186], [10.648, 7.863, 8.48], [4.902, 8.274, 8.808], [0.902, 2.862, 9.811], [4.975, 7.15, 4.989], [10.7, 4.564, 3.797], [11.211, 7.652, 1.255], [4.945, 4.336, 8.398], [4.139, 9.616, 1.624], [6.433, 2.933, 5.26], [7.86, 9.685, 5.741], [2.739, 2.327, 1.843], [6.443, 3.693, 1.476], [8.192, 2.302, 9.537]], "O": [[8.94, 3.029, 4.812], [0.412, 9.972, 7.548], [4.164, 9.293, 4.185], [3.153, 0.356, 3.157], [7.447, 1.443, 7.343], [10.093, 3.411, 10.603], [9.837, 8.426, 5.899], [9.474, 9.318, 0.134], [4.923, 7.368, 2.261], [9.185, 0.112, 5.161], [2.18, 6.996, 1.338], [5.692, 10.982, 2.96], [6.903, 7.241, 6.444], [2.784, 9.648, 8.657], [3.557, 11.079, 11.113], [3.683, 8.515, 10.845], [4.135, 4.555, 1.175], [11.244, 5.172, 1.389], [4.898, 2.226, 7.005], [0.792, 8.211, 10.245], [9.322, 9.981, 8.562], [9.156, 6.76, 2.558], [7.0, 7.073, 0.733], [1.425, 9.284, 5.068], [4.137, 0.682, 8.653], [5.809, 2.711, 9.86], [0.537, 5.293, 8.759], [9.429, 5.635, 5.676], [2.559, 2.31, 5.539], [3.295, 5.912, 3.885], [7.725, 4.695, 10.911], [3.744, 8.279, 6.665], [8.725, 0.038, 2.365], [6.092, 6.217, 9.335], [7.413, 8.467, 9.71], [0.879, 1.896, 0.6], [10.764, 1.74, 3.099], [3.194, 11.086, 6.208], [1.788, 3.871, 3.327], [0.254, 6.848, 3.82], [8.787, 6.322, 8.554], [6.851, 10.315, 0.525], [6.087, 9.948, 7.347], [1.592, 9.75, 1.055], [7.192, 1.924, 3.196], [2.649, 3.465, 8.047], [4.463, 3.158, 3.736], [4.484, 4.818, 5.931], [1.596, 4.875, 5.89], [6.628, 5.481, 3.383], [7.14, 4.313, 7.166], [0.639, 11.009, 10.172], [7.634, 1.827, 0.544], [10.316, 1.715, 8.374], [5.835, 0.427, 5.484], [6.609, 0.159, 9.512], [1.264, 7.483, 7.165], [3.446, 6.151, 8.442], [8.852, 4.02, 2.02], [7.026, 8.351, 3.877], [9.575, 6.525, 10.991], [9.416, 0.354, 10.365], [3.224, 2.508, 10.637], [5.165, 1.511, 1.066], [10.7, 9.368, 3.004], [1.389, 1.054, 8.094]], "Ta": [[11.148, 8.471, 4.532], [4.315, 11.081, 4.463], [1.847, 5.706, 7.565], [10.822, 11.293, 8.691], [8.096, 5.871, 6.866], [5.909, 0.494, 7.661], [4.588, 1.311, 10.523], [3.083, 4.022, 4.744], [2.917, 1.72, 7.283], [7.363, 7.012, 2.628], [7.649, 6.582, 10.33], [3.567, 6.103, 2.041], [9.129, 1.428, 3.873], [2.247, 9.415, 6.825], [2.085, 9.549, 10.536], [9.676, 4.716, 0.514], [6.994, 0.506, 1.747], [8.207, 10.114, 10.408]]}}, "structure_relaxed_by_dft": {"cubic_cell_side_angstrom": 11.259, "positions_angstrom": {"La": [[10.928, 0.107, 1.26], [10.657, 7.677, 8.401], [4.896, 8.176, 8.719], [0.982, 2.642, 9.761], [4.98, 7.106, 4.956], [10.624, 4.682, 3.871], [11.247, 7.612, 1.243], [4.795, 4.205, 8.444], [4.194, 9.151, 1.606], [6.403, 3.074, 5.155], [7.795, 9.646, 5.752], [2.854, 2.317, 1.78], [6.354, 3.725, 1.167], [8.147, 2.291, 9.447]], "O": [[8.888, 3.081, 4.802], [0.393, 9.794, 7.573], [4.016, 9.153, 4.054], [3.107, 0.476, 3.226], [7.221, 1.547, 7.31], [10.154, 3.272, 10.576], [9.777, 8.403, 5.829], [9.521, 9.195, 0.201], [4.89, 6.917, 2.406], [9.181, 0.148, 5.216], [2.308, 7.067, 1.372], [5.602, 10.828, 2.834], [6.859, 7.32, 6.516], [2.835, 9.705, 8.576], [3.626, 11.006, 11.07], [3.676, 8.457, 10.709], [4.082, 4.497, 1.062], [11.213, 5.147, 1.42], [4.698, 2.176, 6.62], [0.82, 8.243, 10.16], [9.22, 9.814, 8.55], [9.263, 6.79, 2.864], [7.057, 6.645, 0.909], [1.362, 9.437, 5.065], [4.017, 0.973, 8.522], [5.812, 2.893, 10.055], [0.45, 5.329, 8.639], [9.472, 5.637, 5.797], [2.294, 2.387, 5.287], [3.163, 6.056, 4.119], [7.845, 4.551, 10.65], [3.772, 8.254, 6.621], [8.696, 0.051, 2.413], [5.967, 6.094, 9.435], [7.308, 8.354, 9.813], [0.96, 1.853, 0.657], [10.712, 1.825, 3.096], [3.229, 11.041, 6.153], [2.08, 4.258, 2.959], [0.423, 6.897, 3.81], [8.66, 6.302, 8.538], [6.892, 10.286, 0.496], [6.059, 9.913, 7.403], [1.636, 9.714, 1.044], [7.164, 1.906, 3.204], [2.486, 3.461, 7.844], [4.468, 3.33, 3.703], [4.321, 4.818, 6.005], [1.372, 4.811, 5.717], [6.813, 5.451, 3.987], [6.987, 4.345, 7.16], [0.685, 11.076, 10.087], [7.666, 1.806, 0.528], [10.145, 1.603, 8.21], [5.87, 0.262, 5.392], [6.268, 0.337, 9.461], [1.337, 7.4, 7.023], [3.37, 6.061, 8.382], [8.662, 4.235, 1.966], [6.978, 8.3, 3.789], [9.572, 6.465, 10.955], [9.372, 0.307, 10.302], [3.248, 2.487, 10.514], [5.194, 1.538, 1.073], [10.699, 9.371, 2.914], [1.265, 0.986, 7.845]], "Ta": [[11.106, 8.497, 4.48], [4.302, 10.943, 4.352], [1.814, 5.529, 7.45], [10.718, 11.166, 8.615], [8.0, 5.869, 6.836], [5.704, 0.529, 7.477], [4.67, 1.238, 10.425], [3.054, 4.136, 4.732], [2.748, 1.68, 6.969], [7.448, 6.782, 2.826], [7.581, 6.471, 10.312], [3.316, 5.804, 2.184], [9.095, 1.445, 3.903], [2.219, 9.298, 6.796], [2.118, 9.595, 10.455], [9.689, 4.657, 0.466], [6.959, 0.536, 1.756], [8.264, 9.964, 10.422]]}}, "run_times": ["melt and quench on the learned potential PET-MAD-S 1.6 (with VASP's single points, to correct its pressure), 4 runs (98 atoms): 5,837 to 9,389 s each on 4 vCPUs (AMD EPYC).", "r²SCAN+rVV10 relaxation in VASP, 6 runs (98 to 99 atoms): 537 to 20,572 s each on 16 vCPUs (AMD EPYC, Intel Xeon).", "r²SCAN response to a field in VASP, 4 runs (98 to 99 atoms): 2,999 to 4,716 s each on 16 vCPUs (AMD EPYC).", "r²SCAN+rVV10 force constants in VASP, 4 runs (98 to 99 atoms): 919 to 1,172 s each on 16 vCPUs (AMD EPYC, Intel Xeon).", "r²SCAN+rVV10 elastic constants in VASP, 6 runs (98 to 99 atoms): 1,387 to 2,446 s each on 16 vCPUs (AMD EPYC, Intel Xeon).", "HSE06 levels in VASP, 4 runs (98 to 99 atoms): 301 to 436 s each on 16 vCPUs (AMD EPYC).", "r²SCAN optical spectrum in VASP, 4 runs (98 to 99 atoms): 917 to 1,857 s each on 16 vCPUs (AMD EPYC, Intel Xeon).", "melt and quench on the learned potential PET-MAD-S 1.6, 2 runs (98 to 99 atoms): 5,279 to 5,441 s each on 4 vCPUs (Intel Xeon)."]}